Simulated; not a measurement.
{"formula": "Ag2P3O9", "space_group": "P6_3/mcm", "property": "Bader charges", "method": {"name": "r²SCAN, with Bader's analysis of the density", "program": "our DFT code", "known_error": "In our tests on over 100 crystals, our DFT code's and VASP's mean charges of an element differed by 0.01 e in the median, and by about 0.3 e at most, in perchlorates, where our DFT code's match a calculation with all the electrons."}, "notes": ["Sites are numbered by element in the order of the structure's list, and are given only where an element's atoms differ by 0.05 e or more.", "A Bader charge is not an oxidation state: in a salt it's usually smaller, and in an alloy it also counts how the atoms share the space.", "Our own script averages the atoms' charges, and gives any maximum of the density on a bond between two like atoms of a non-metal or metalloid to those atoms.", "Electrons between the atoms, as in an electride, count as an atom's unless the density has a maximum there.", "The remaining notes are on the crystal's structure and ground state.", "Without a U, r²SCAN can turn an insulating oxide or halide with moments into a metal.", "r²SCAN can give a metal moments that are too large, or that the real one lacks, and can choose the wrong order."], "caution": "The crystal's structure or ground state is in some doubt; see the notes after the results.", "values": {"mean_charges_e": {"Ag": 1.0, "P": 3.86, "O": -1.51}, "charges_of_unlike_sites_e": {"O1": -1.61, "O2": -1.46}, "mean_basin_volumes_Å3": {"Ag": 17.5, "P": 3.0, "O": 15.4}}, "structure": {"cell": {"a": 6.63, "c": 9.698}, "sites": [["Ag", "4d", "1/3", "2/3", 0], ["P", "6g", 0.2579, 0, 0.25], ["O", "6g", 0.7821, 0, 0.25], ["O", "12k", 0.3732, 0, 0.1174]], "relaxed_in": "r²SCAN", "starting_structure": "a calculated one from the Alexandria database"}, "ground_state": {"method": "r²SCAN", "program": "our DFT code", "energy_above_hull_meV_per_atom": 3, "magnetic_order": "ferromagnetic", "kind_of_order_is_decided_in_this_method": false}, "notes_on_the_results": {"notes": ["The remaining notes are on the crystal's structure and ground state.", "The magnetic order is undecided, since the lowest states are too close to rank with confidence.", "The Ag ions lie on a symmetry axis and, by a rough count from the net moment, may have their d level partly filled, and no run started from a Jahn–Teller distortion that alternates from ion to ion. So r²SCAN could have missed a gap that needs such a distortion, or an order of the orbitals or charges."]}, "run_times": {"this_property": ["Our DFT code, r²SCAN single point with Bader charges (28 atoms, 384 k-points, spin-polarised): 60 s on 16 vCPUs (AMD EPYC)."]}}